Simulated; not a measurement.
{"formula": "CoMnS4", "space_group": "P2_1/c", "property": "magnetic ordering temperature, exchange couplings and magnons", "method": {"name": "r²SCAN linear response, with a classical Monte Carlo", "program": "The DFT code and UppASD 6.0.2"}, "notes": ["These values belong to the calculated collinear order, which may well not be the real one, and another order would have others.", "The spins are turned slightly, with all the electrons free to relax, and the energy is mapped on E = −Σ J e·e over pairs of unit vectors, so a positive J favours parallel spins.", "In a ferrimagnet the Curie–Weiss temperature describes only the susceptibility far above the transition, and says little about the transition itself.", "The Curie–Weiss temperature is much rougher than an ordering temperature, and can have the wrong sign where couplings compete.", "A coupling's neighbours are the number of such pairs that an atom of its first site has, on average.", "The remaining notes are on the crystal's structure and ground state.", "Without a U, r²SCAN can turn an insulating sulfide or selenide with moments into a metal, as r²SCAN did GaV₄S₈ in our tests, though most such metals had no gap in HSE06 either.", "r²SCAN can give a metal moments that are too large, or that the real one lacks, and can choose the wrong order."], "values": {"curie_temperature_K": 378, "mean_field_temperature_K": 482, "curie_weiss_temperature_K": -540, "model_keeps_the_order": true, "magnon_bandwidth_meV": 114, "spin_wave_stiffness_meV_Å2": 852, "exchange_stiffness_pJ_per_m": 7.2, "mean_spins_with_what_they_induce_μB": {"Co": 2.46, "Mn": 4.58}, "chief_couplings": [{"pair": "Co–Mn", "distance_Å": 4.13, "neighbours": 8, "spins": "opposed", "J_meV": -16.9}, {"pair": "Co–Mn", "distance_Å": 7.18, "neighbours": 16, "spins": "opposed", "J_meV": {"from": -0.7, "to": 0.5}}, {"pair": "Co–Co", "distance_Å": 4.15, "neighbours": 4, "spins": "parallel", "J_meV": -8.3}, {"pair": "Co–Co", "distance_Å": 5.89, "neighbours": 2, "spins": "parallel", "J_meV": 2.2}, {"pair": "Mn–Mn", "distance_Å": 4.15, "neighbours": 4, "spins": "parallel", "J_meV": -4.5}]}, "structure": {"cell": {"a": 5.804, "b": 5.886, "c": 5.863, "beta": 90.15}, "sites": [["Co", "2a", 0, 0, 0], ["Mn", "2d", 0.5, 0, 0.5], ["S", "4e", 0.0941, 0.1079, 0.3933], ["S", "4e", 0.385, 0.5968, 0.4045]], "relaxed_in": "r²SCAN", "starting_structure": "a calculated one from the Alexandria database"}, "ground_state": {"method": "r²SCAN", "program": "dft", "energy_above_hull_meV_per_atom": 77, "magnetic_order": "ferrimagnetic"}, "notes_on_the_results": {"notes": ["In this calculation it is a metal.", "All of one atom's couplings add up to: Co +125, Mn +125 meV. In such a sum each counts as positive where it favours this order. The model fades them out between 12 and 24 Å, and each sum is of the faded ones, though the chief couplings are given whole. In the model, parallel spins lie 144 meV per spin above this order, with the structure held.", "In the model this order is stable against every small turn, so no spiral, canting or other order lies lower.", "The magnons are from linear spin-wave theory without anisotropy. Their stiffness is the geometric mean of three principal values that run from 690 to 1300 meV Å². The higher magnons would be broadened by the electrons' spin flips.", "The response is on a k-mesh of 432 points, with a smearing of 0.1 eV.", "A metal's distant couplings converge slowly. In our test on 142 metals of up to 16 atoms, by the force theorem, a k-mesh 1.5 times as fine, with the couplings faded out by 36 Å, changed the mean-field temperature by a median 1%. It changed those stiffnesses and magnon speeds that we would give as values by a median 3%, and one in ten by over 14%, and it reversed the order's stability against small turns in 9 of the metals."]}, "run_times": {"this_property": ["r²SCAN single point (12 atoms, 90 k-points, spin-polarised, light settings): 17 s on 4 vCPUs (Intel Xeon).", "r²SCAN single point with exchange couplings (12 atoms, 432 k-points, spin-polarised): 17 min on 8 vCPUs (Intel Xeon).", "UppASD, classical Heisenberg Monte Carlo temperature scan with the model's ground state and spin waves (4 spins and 2,328 couplings per cell, supercells of some thousands of spins): 7.4 min on 2 vCPUs (AMD EPYC).", "Together these used 2.5 vCPU-hours."]}}